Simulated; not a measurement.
{"formula": "Ca4LaO(BO3)3", "space_group": "Cm", "property": "the elastic constants, and the bulk, shear and Young's moduli, in HSE06", "method": {"name": "small strains in HSE06, starting from the crystal as relaxed in HSE06", "program": "dft", "run_in": "HSE06", "as_run": ["The DFT code strained the relaxed crystal in HSE06. Its stresses are corrected for a coarse k-mesh by runs of r²SCAN."], "in_general": "The crystal is relaxed in HSE06, with D3 dispersion if its ground state is in HSE06+D3 or has layers, chains or molecules, and strained slightly along each independent direction, in its magnetic order. Each cell's atoms are relaxed on a coarse k-mesh, and r²SCAN's change of stress on a fine one corrects for that, except in magnetic, correlated or nearly gapless insulators. The moduli are Hill's means at 0 K. The DFT code relaxes the crystal and each strained cell's atoms, and gives the stresses. Our own scripts combine them and fit the constants."}, "notes": ["The DFT code strained the relaxed crystal in HSE06. Its stresses are corrected for a coarse k-mesh by runs of r²SCAN."], "values": {"bulk_modulus_in_HSE06_in_GPa": 99, "shear_modulus_in_HSE06_in_GPa": 42, "Young's_modulus_in_HSE06_in_GPa": 109}, "structure": {"cell": {"a": 8.155, "b": 16.077, "c": 3.634, "beta": 101.47}, "sites": [["Ca", "4b", 0, 0.1142, 0], ["Ca", "4b", 0.1282, 0.3191, 0.3389], ["La", "2a", 0.3538, 0, 0.668], ["B", "2a", 0.7404, 0, 0.3767], ["B", "4b", 0.3114, 0.1962, 0.756], ["O", "2a", 0.1755, 0, 0.0849], ["O", "2a", 0.568, 0, 0.2827], ["O", "4b", 0.1591, 0.1692, 0.5584], ["O", "4b", 0.3206, 0.2711, 0.9389], ["O", "4b", 0.3251, 0.4256, 0.4234], ["O", "4b", 0.4532, 0.1485, 0.7646]], "relaxed_in": "HSE06", "starting_structure": "a measured one from the Crystallography Open Database"}, "notes_on_the_results": {"notes": ["Elastic constants in GPa (atoms relaxed under strains of about 1%, x along a and y in the plane of a and b): C₁₁ = 159, C₁₂ = 64.7, C₁₃ = 78.5, C₂₂ = 161, C₂₃ = 63.8, C₃₃ = 159, C₄₄ = 34.3, C₅₅ = 41.4, C₆₆ = 44.7, C₁₅ = 0.3, C₂₅ = 3.0, C₃₅ = 5.7, C₄₆ = 7.4.", "A polycrystal, by Hill's mean: bulk modulus 99.1 GPa, shear modulus 41.5 GPa, Young's modulus 109 GPa, Poisson's ratio 0.32.", "Held at the hybrid's lattice and not its own, and with its atoms relaxed, r²SCAN gives a bulk modulus of 101 GPa and a shear modulus of 41.2 GPa."]}, "run_times": {"this_calculation": ["r²SCAN relaxation in a fixed cell for the elastic constants, 9 runs (18 atoms, 81 k-points): from 13 s (5 steps) to 54 s (6 steps) on 16 vCPUs, summing to 4.0 min.", "HSE06 relaxation in a fixed cell for the elastic constants, 8 runs (18 atoms, 15 k-points): from 12 s (4 steps) to 68 s (6 steps) on 16 vCPUs, summing to 3.6 min.", "r²SCAN single point for the elastic constants, 12 runs (18 atoms): from 15 s (15 k-points) to 41 s (81 k-points) on 4 vCPUs (Intel Xeon), summing to 4.8 min.", "r²SCAN single point for the elastic constants, 4 runs (18 atoms, 81 k-points): 6 to 12 s each on 16 vCPUs, summing to 37 s.", "Together these used 2.5 vCPU-hours."]}}